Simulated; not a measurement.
{"step": "Ir(MeCp)(chd)* + O* → Ir(chd)* + cyclo[C(CH3)(O)CHCHCHCH]*", "covered_by": "O*, 8 in the cell, or 5.0 a nm²", "abbreviations": {"MeCp": "methylcyclopentadienyl, C6H7", "chd": "1,3-cyclohexadiene, C6H8"}, "face": "Ir(111)", "about": "Part of a network of reactions for the thermal atomic layer deposition of Ir on itself. The slab was cut from the crystal at rev-vdW-DF2's lattice (a = 3.859 Å), and is 11.1 Å thick, with its lowest 67% of atoms held. In rev-vdW-DF2's tests of this slab with Cl, CO and an adatom, a finer k-mesh than the energies' moved an energy of adsorption by up to 0.02 eV (1.0%), a wider cell (where the site was the same) by 0.05 eV (2.3%), and more held layers by 0.06 eV (2.9%), where the percentages are of those energies' mean size.", "method": "Plane-wave PAW DFT in our DFT code. rev-vdW-DF2 made the structures and vibrations, from starts that learned potentials proposed, and r²SCAN+rVV10, optB88-vdW and RPBE are single points on those structures. optB88-vdW is close kin to rev-vdW-DF2, so their agreement shows little. RPBE has no dispersion, so it binds large fragments too weakly, to the slab and to each other. A star marks what is adsorbed. Energies are electronic, with no zero-point energy unless they say so. PET-MAD ran with D3 dispersion. The slab is Ir150, with its lowest 100 atoms held, in a cell of 1.61 nm² by 32.5 Å, with a dipole correction. Its k-mesh is 2×2 shifted for structures and 3×3 shifted for energies, which are extrapolated from a Gaussian smearing of 0.2 eV. Each energy had a search for lower electronic states. rev-vdW-DF2's also tested for a magnet, and the other methods have spin only where it found one. In a bond or a structure the slab's atoms are marked (s) and the layer's (l), and z is from the slab's highest atom under the layer alone. Atoms count as bonded within 1.22 times the sum of their covalent radii plus 0.1 Å, and hollows of different stacking aren't told apart. Wavenumbers are with the slab held still, so by the reduced mass the stretch of a bond to one of its atoms is too low, by up to about half where that atom is much the lighter. The layer is held still too, so the stretch of a heavy atom's bond to one of its light atoms can be several times too low. The layer's copies are spectators, and whatever the equation names is added to them. Every structure has that same count, which stay whole on the slab but are arranged anew, and its energy is taken against the layer alone, as its own search arranged it, which needn't be the lowest way. What is added can squeeze the spectators into the rest of a small cell, which can cost more than on a wide face at this coverage. Only a metal atom that is added, bare or in a complex, may bond to spectators, and not if one of its ligands is their like. Any other bond to one counts as another species, and so as another step. Whether such a layer would form, or last at a process's temperature, isn't tested here. Each reactant and product is at its lowest found, in a cell of its own with the whole layer. But Ir(MeCp)(chd)* was sought by landing the free molecule, so a lower form may lie behind a barrier. A path may pass through such a form, and the values still count from the given one.", "the_layer_alone_in_rev-vdW-DF2": {"copies_by_their_bonds": {"O to 3 Ir": 8}}, "search": "The learned potential PET-MAD began 64 scans, and refined the lowest. DFT tried 2 of its lowest paths, and a lower one may exist. Moves between sites, of the spectators too, are taken to be faster than the step.", "known_errors": ["Against 15 barriers of small molecules on Ru, Rh, Ir and NiAl, derived from measurements (three are those of functionals that match molecular beams, one of them RPBE), the mean absolute error was 0.41 eV (46% of the mean size) in rev-vdW-DF2, 0.50 (55%) in r²SCAN+rVV10, 0.35 (39%) in optB88-vdW and 0.16 (18%) in RPBE. On average rev-vdW-DF2 put the 7 from the gas 0.56 eV (77%) too low, the 5 splittings on the surface 0.29 eV (31%) too low and the 3 recombinations 0.28 eV (22%) too high. In rev-vdW-DF2, 29 differences between them of over 0.2 eV (0.87 on average) were 58% off, and 86% had the right sign. So rev-vdW-DF2 missed our pass mark (0.2 eV and 25%, with differences under 50% off and 85% right in sign). RPBE met it. Trends between faces are barely tested. No measured case had a halogen, a precursor or a large ligand, or was on Mo or a silicide.", "In all 26 whole reactions that were checked against tabulated enthalpies (of metal halides, carbonyls and RuO₄), all four methods put the way from the gaseous precursor to the film too far uphill, by a mean 1.6 to 1.9 eV a molecule (47% to 57% of the mean size). Their spread doesn't show this error, and how it's shared among the steps is unknown.", "That check is of clean faces. Among spectators only two values were checked, water's binding among O on Ru and CO's barrier to burning among O on Rh (with 0.44 of a layer, against the measured 0.5), and the mean absolute error was 0.18 eV (20% of the mean size) in rev-vdW-DF2, 0.33 (37%) in r²SCAN+rVV10, 0.18 (21%) in optB88-vdW and 0.27 (30%) in RPBE. These are too few for a pass.", "A lower arrangement may exist. A fragment that is no step's reactant has seldom had such a start.", "Of 161 random states and tops on covered faces, a search twice as long from another seed found one lower by over 0.1 eV for 29 (18%), by 1.12 eV at most, and only a higher one for 25. It found one for 1 of the 2 that had none.", "In 14 random cases with no spin in the narrower cells, VASP's r²SCAN+rVV10 gave the saddles' heights over their two ends within 0.008 eV of this program's on average (1.0% of their mean size), and 0.04 eV at worst."], "outcome": "On the lowest proposed path DFT couldn't converge this step's saddle, so the barrier is only an estimate, which may be too high or too low. The top is no stationary point: DFT relaxed it with its reacting coordinates held where PET-MAD's path was highest, and with springs on any other bond within the adsorbate that was about to part. Its distances from the slab were held too, as a first relaxation slid away from that point or was otherwise unsound. ", "in_rev-vdW-DF2": {"apart": {"Ir(MeCp)(chd)*": "C to 1 Ir", "O*": "O to 3 Ir"}, "at_the_top": {"bonds_to_the_slab_Å": {"O29–Ir(s)": [2.07, 2.11, 2.18]}, "own_bonds_Å": {"C2–C6": 1.49, "C6–C7": 1.42, "C7–C9": 1.41, "Ir1–C11": 2.21, "C9–C11": 1.42, "Ir1–C13": 2.08, "C6–C13": 1.44, "C11–C13": 1.46, "Ir1–C15": 2.11, "Ir1–C17": 2.15, "C15–C17": 1.43, "Ir1–C19": 2.15, "C17–C19": 1.43, "C19–C21": 1.5, "C21–C24": 1.54, "Ir1–C27": 2.1, "C15–C27": 1.45, "C24–C27": 1.52}, "bader_charge_e": -0.27, "bader_charges_e": {"Ir1": 0.6, "C2": 0.03, "C6": -0.02, "C7": -0.05, "C9": -0.04, "C11": -0.12, "C13": -0.14, "C15": -0.08, "C17": -0.11, "C19": -0.08, "C21": 0.06, "C24": 0.05, "C27": -0.05, "O29": -0.83}, "work_function_eV": {"the_layer_alone": 6.11, "with_it": 4.9}, "wavenumbers_cm-1": "83i 39i 12 28 42 58 70 88 92 117 130 140 165 191 248 275 292 329 369 406 415 425 440 500 568 579 589 604 644 734 767 777 786 800 809 834 847 867 876 880 908 914 961 979 985 995 1003 1011 1035 1050 1054 1079 1108 1160 1196 1215 1224 1237 1274 1281 1311 1328 1350 1363 1380 1389 1391 1418 1427 1429 1443 1450 2796 2920 2924 2930 2961 2978 2979 2990 3020 3025 3072 3081 3110 3111 3150", "to_the_nearest_spectators_Å": ["H10–O(l) 2.14", "H5–O(l) 2.51", "H8–O(l) 2.81"]}}, "notes": ["Some of the clean face's values are from a cell of another width.", "The clean face's top is no saddle.", "The two faces' tops are bound in unlike ways, so their difference includes a change of path."], "run_times": ["a search for a fragment's layers with the learned potential PET-MAD (179 atoms): 2,130 s on 16 vCPUs (AMD EPYC).", "anneals by molecular dynamics, and relaxations with a learned potential, and not DFT (158 atoms): 141 s on one shared H100.", "relaxations with a learned potential, and not DFT (158 atoms): 1 s on one shared H100.", "rev-vdW-DF2 relaxation of a slab in our DFT code, 4 runs (158 atoms): 162 to 243 s each on 16 vCPUs (AMD EPYC).", "a run of our DFT code that needed more memory, 3 runs (158 to 187 atoms): 204 to 378 s each on 16 vCPUs (AMD EPYC).", "rev-vdW-DF2 single point on a slab in our DFT code, with a search for lower electronic states, 2 runs (158 atoms): 683 to 793 s each on 32 vCPUs (AMD EPYC).", "a search for a fragment's poses with the learned potential PET-MAD (178 atoms): 1,003 s on 16 vCPUs (AMD EPYC).", "a search for a step's saddles with the learned potential PET-MAD, 2 runs (179 to 187 atoms): 10,918 to 15,559 s each on 16 vCPUs (AMD EPYC, Intel Xeon).", "a search for a fragment's poses among spectators with the learned potential PET-MAD (186 atoms): 926 s on 16 vCPUs (Intel Xeon).", "rev-vdW-DF2 search for a saddle and its ends in our DFT code, with the learned potential PET-MAD choosing the steps (187 atoms): 38,498 s on 16 vCPUs (Intel Xeon).", "r²SCAN+rVV10 single point on a slab in our DFT code, with a search for lower electronic states, 2 runs (158 to 187 atoms): 733 to 760 s each on 16 vCPUs (AMD EPYC).", "optB88-vdW single point on a slab in our DFT code, with a search for lower electronic states, 2 runs (158 to 187 atoms): 217 to 485 s each on 16 vCPUs (AMD EPYC).", "RPBE single point on a slab in our DFT code, with a search for lower electronic states, 2 runs (158 to 187 atoms): 166 to 468 s each on 16 vCPUs (AMD EPYC, Intel Xeon).", "rev-vdW-DF2 single point on a slab in our DFT code, with a search for lower electronic states (158 atoms): 92 s on 16 vCPUs (AMD EPYC).", "rev-vdW-DF2 relaxation of a held top in our DFT code, with the learned potential PET-MAD choosing the steps (187 atoms): 291 s on 16 vCPUs (AMD EPYC).", "a run of our DFT code that needed more memory (187 atoms): 799 s on 32 vCPUs (Intel Xeon).", "rev-vdW-DF2 single point on a slab in our DFT code, with a search for lower electronic states (187 atoms): 1,355 s on 60 vCPUs (AMD EPYC).", "rev-vdW-DF2 force constants of an adsorbate by finite differences in our DFT code, 5 runs (187 atoms): 2,152 to 6,372 s each on 16 vCPUs (AMD EPYC, Intel Xeon)."]}